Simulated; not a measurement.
{"formula": "Dy(H2PO2)3", "space_group": "C2/m", "property": "electronic permittivity and Born charges", "method": {"name": "HSE06 perturbation theory, with the ions held, on the structure from r²SCAN+rVV10", "program": "our DFT code", "known_error": "In our tests of HSE06 on 19 crystals without moments, the electronic permittivity was typically 2% from the measured one, and at worst 35% too low, but no tested crystal was molecular or hydrogen-bonded or had 4f in the core."}, "notes": ["The indices and the reflectance, at normal incidence, hold well below the gap and above the vibrations, and the polarisability is by Clausius and Mossotti's relation. A single permittivity is a mean over directions, and the single index and the reflectance follow from the mean electronic permittivity. The principal indices are listed lowest first, and the birefringence is their spread.", "Tensors have x along a and y in the plane of a and b, and a Born tensor is that of the atom at its site's listed position, with a row for each direction of the field. An element's sites are numbered in the structure's order.", "The remaining notes are on the crystal's structure and ground state.", "Dy is calculated as trivalent, with its 4f electrons held in the core, so their moment and levels are left out. Its PAW file is pslibrary's, regenerated with an added f projector that was set by agreement with VASP.", "The gap in r²SCAN+rVV10 is usually too narrow, but the 4f levels that are left out, above all Pr's and Tb's, can really lie inside a wide gap, and make the real one narrower still."], "caution": "Some of these results are doubtful; see the notes after them.", "values": {"electronic_permittivity": 2.5, "refractive_index": 1.58, "principal_refractive_indices": [1.552, 1.591, 1.601], "birefringence": 0.049, "reflectance_below_the_gap": 0.051, "electronic_polarisability_Å3_per_formula_unit": 15.8, "electronic_permittivity_tensor": [[2.41, 0, -0.02], [0, 2.56, 0], [-0.02, 0, 2.53]], "born_charges_e": [{"site": "Dy1", "mean": 4.16, "tensor": [[3.98, 0, -0.15], [0, 4.42, 0], [-0.47, 0, 4.09]]}, {"site": "Dy2", "mean": 4.13, "tensor": [[3.73, 0, 0.12], [0, 4.4, 0], [0.36, 0, 4.26]]}, {"site": "H1", "mean": -0.19, "tensor": [[-0.2, 0, 0], [0, -0.2, 0], [-0.01, 0, -0.16]]}, {"site": "H2", "mean": -0.23, "tensor": [[-0.2, 0, 0.04], [0, -0.2, 0], [0.08, 0, -0.28]]}, {"site": "H3", "mean": -0.19, "tensor": [[-0.13, 0, 0], [0, -0.19, 0], [0, 0, -0.24]]}, {"site": "H4", "mean": -0.24, "tensor": [[-0.34, 0, -0.01], [0, -0.2, 0], [0.02, 0, -0.19]]}, {"site": "H5", "mean": -0.16, "tensor": [[-0.15, 0.01, 0.04], [0.02, -0.16, 0.04], [0.01, 0.05, -0.16]]}, {"site": "P1", "mean": 2.38, "tensor": [[2.33, 0, -0.34], [0, 1.55, 0], [-0.22, 0, 3.27]]}, {"site": "P2", "mean": 2.47, "tensor": [[1.8, 0, 0.3], [0, 3.42, 0], [0.26, 0, 2.19]]}, {"site": "P3", "mean": 2.46, "tensor": [[1.82, 0, -0.33], [0, 3.41, 0], [-0.37, 0, 2.14]]}, {"site": "O1", "mean": -1.69, "tensor": [[-1.11, 0, -0.15], [0, -0.97, 0], [-0.2, 0, -2.98]]}, {"site": "O2", "mean": -1.75, "tensor": [[-2.43, 0, 0.66], [0, -1.07, 0], [0.93, 0, -1.77]]}, {"site": "O3", "mean": -1.72, "tensor": [[-1.09, 0.25, 0.08], [0.24, -2.4, -0.96], [0.09, -0.81, -1.66]]}, {"site": "O4", "mean": -1.71, "tensor": [[-1.45, -0.63, -0.2], [-0.82, -2.42, -0.56], [-0.32, -0.48, -1.26]]}]}, "structure": {"cell": {"a": 13.755, "b": 5.733, "c": 11.86, "beta": 121.88}, "sites": [["Dy", "2a", 0, 0, 0], ["Dy", "2c", 0, 0, 0.5], ["H", "4i", 0.2029, 0, 0.3887], ["H", "4i", 0.2829, 0, 0.2664], ["H", "4i", 0.3238, 0, 0.6464], ["H", "4i", 0.5152, 0, 0.7668], ["H", "8j", 0.2384, 0.1941, 0.8739], ["P", "4i", 0.1694, 0, 0.8566], ["P", "4i", 0.3093, 0, 0.3985], ["P", "4i", 0.4178, 0, 0.7779], ["O", "4i", 0.0657, 0, 0.7168], ["O", "4i", 0.1459, 0, 0.9679], ["O", "8j", 0.0847, 0.2762, 0.1562], ["O", "8j", 0.1287, 0.2755, 0.5353]], "relaxed_in": "r²SCAN+rVV10", "starting_structure": "a calculated one from the Materials Project"}, "ground_state": {"method": "r²SCAN+rVV10", "program": "our DFT code", "energy_above_hull_meV_per_atom": 75, "magnetic_order_without_4f_moments": "none"}, "notes_on_the_results": {"notes": ["Light that passes straight through the layers has indices of 1.586 and 1.601, which differ by 0.016.", "The structure's stability wasn't tested in HSE06. In r²SCAN+rVV10 a vibration at Γ is imaginary, at 85i cm⁻¹."]}, "run_times": {"this_property": ["Our DFT code, HSE06 single point (32 atoms, 12 k-points): 73 s on 16 vCPUs (AMD EPYC).", "Our DFT code, HSE06 DFPT permittivity and Born charges with their ground state (32 atoms, 12 k-points): 9.2 min on 16 vCPUs (AMD EPYC).", "Together these used 2.8 vCPU-hours."]}}